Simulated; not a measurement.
{"series": "ZrO2 with 2n Al on cation sites and n anion vacancies, in a cell of 32 formula units, with the dopants in quasi-random arrangement 3, stress-free", "what_changes": "the number n", "about": "These values are gathered from the members' own records, and the series may have further members that aren't given here. A pair of members is compared in the methods that have both. The methods disagree on it if two put it in opposite orders, each by more than any stated margin, and it's otherwise too close to tell if one is within that margin. Signs are counted likewise. A percentage is null where the mean size is within the margin. Agreement between methods doesn't show that they're right.", "quantities": [{"quantity": "the monoclinic (P2₁/c) phase's energy over the polar phase's, in meV per formula unit", "methods_and_checks": ["DFT, from structures that the learned potential PET-MAD proposed. Each semilocal functional has its own relaxations, and any other method is a single point on those of r²SCAN+rVV10. The nearest checks against measurements follow, for r²SCAN+rVV10. The tetragonal phase's energy over the monoclinic's at 0 K, against the heats of that change in hot HfO2 and ZrO2: 28% too high on 2 values (mark 30%); the change is 98% off. This missed our marks. Whether the dopants with which one lab found a high remanent polarisation (Y, La, Sr, Ba, Nd, Sm and Er) favour polar over monoclinic HfO2, at 6.25%, more than those with a low one (Al, Ga, In, Mg, Co and Ni): 42 of 42 pairs go the right way. This met our marks. The order within either group wasn't tested. Which way HfO2's phases move with more Y, Sr, Ba, Mg or Ce, against experiment: 5 of 6 go the right way. This met our marks. The wrong one is Mg's."], "members": [{"member": "n = 0 (Zr32O64)", "r²SCAN+rVV10": -34.2, "r²SCAN": -50.4, "PBEsol": -52.7, "LDA": -39.5, "HSE06": -62.7, "RPA@r²SCAN": -39.3}, {"member": "n = 1 (Zr30Al2O63)", "r²SCAN+rVV10": -32.5, "r²SCAN": -46.4, "PBEsol": -49.5, "LDA": -37.1, "HSE06": -58.7}, {"member": "n = 2 (Zr28Al4O62)", "note": "No value, as the polar phase relaxed to a structure nearer to the tetragonal phase."}], "agreement": {"margin": 2.0, "all methods": {"on_each_member's_sign": {"agree": 2, "disagree": 0}, "on_each_pair's_order": {"agree": 0, "disagree": 0, "too_close_to_tell": 1}}, "r²SCAN against r²SCAN+rVV10": {"on_each_member's_sign": {"agree": 2, "disagree": 0}, "on_each_pair's_order": {"agree": 0, "disagree": 0, "too_close_to_tell": 1}, "mean_difference": -15.0, "mean_absolute_difference_as_percent_of_the_mean_size": 45.1, "mean_absolute_difference_in_changes_between_members_as_percent_of_their_mean_size": null}, "PBEsol against r²SCAN+rVV10": {"on_each_member's_sign": {"agree": 2, "disagree": 0}, "on_each_pair's_order": {"agree": 0, "disagree": 0, "too_close_to_tell": 1}, "mean_difference": -17.8, "mean_absolute_difference_as_percent_of_the_mean_size": 53.2, "mean_absolute_difference_in_changes_between_members_as_percent_of_their_mean_size": null}, "LDA against r²SCAN+rVV10": {"on_each_member's_sign": {"agree": 2, "disagree": 0}, "on_each_pair's_order": {"agree": 0, "disagree": 0, "too_close_to_tell": 1}, "mean_difference": -4.95, "mean_absolute_difference_as_percent_of_the_mean_size": 14.8, "mean_absolute_difference_in_changes_between_members_as_percent_of_their_mean_size": null}, "HSE06 against r²SCAN+rVV10": {"on_each_member's_sign": {"agree": 2, "disagree": 0}, "on_each_pair's_order": {"agree": 0, "disagree": 0, "too_close_to_tell": 1}, "mean_difference": -27.4, "mean_absolute_difference_as_percent_of_the_mean_size": 82.0, "mean_absolute_difference_in_changes_between_members_as_percent_of_their_mean_size": null}}}, {"quantity": "the tetragonal (P4₂/nmc) phase's energy over the polar phase's, in meV per formula unit", "methods_and_checks": ["DFT, from structures that the learned potential PET-MAD proposed. Each semilocal functional has its own relaxations, and any other method is a single point on those of r²SCAN+rVV10. The nearest checks against measurements follow, for r²SCAN+rVV10. The tetragonal phase's energy over the monoclinic's at 0 K, against the heats of that change in hot HfO2 and ZrO2: 28% too high on 2 values (mark 30%); the change is 98% off. This missed our marks. Whether the dopants with which one lab found a high remanent polarisation (Y, La, Sr, Ba, Nd, Sm and Er) favour polar over monoclinic HfO2, at 6.25%, more than those with a low one (Al, Ga, In, Mg, Co and Ni): 42 of 42 pairs go the right way. This met our marks. The order within either group wasn't tested. Which way HfO2's phases move with more Y, Sr, Ba, Mg or Ce, against experiment: 5 of 6 go the right way. This met our marks. The wrong one is Mg's."], "members": [{"member": "n = 0 (Zr32O64)", "r²SCAN+rVV10": 26.8, "r²SCAN": 30.4, "PBEsol": 26.0, "LDA": 10.1, "HSE06": 31.7, "RPA@r²SCAN": 24.3}, {"member": "n = 1 (Zr30Al2O63)", "r²SCAN+rVV10": -10.0, "r²SCAN": -5.9, "PBEsol": -5.8, "LDA": -20.8, "HSE06": -3.3}, {"member": "n = 2 (Zr28Al4O62)", "note": "No value, as the polar phase relaxed to a structure nearer to the tetragonal phase."}], "agreement": {"margin": 2.0, "all methods": {"on_each_member's_sign": {"agree": 2, "disagree": 0}, "on_each_pair's_order": {"agree": 1, "disagree": 0}}, "r²SCAN against r²SCAN+rVV10": {"on_each_member's_sign": {"agree": 2, "disagree": 0}, "on_each_pair's_order": {"agree": 1, "disagree": 0}, "mean_difference": 3.85, "mean_absolute_difference_as_percent_of_the_mean_size": 20.9, "mean_absolute_difference_in_changes_between_members_as_percent_of_their_mean_size": 1.4}, "PBEsol against r²SCAN+rVV10": {"on_each_member's_sign": {"agree": 2, "disagree": 0}, "on_each_pair's_order": {"agree": 1, "disagree": 0}, "mean_difference": 1.7, "mean_absolute_difference_as_percent_of_the_mean_size": 13.6, "mean_absolute_difference_in_changes_between_members_as_percent_of_their_mean_size": 13.6}, "LDA against r²SCAN+rVV10": {"on_each_member's_sign": {"agree": 2, "disagree": 0}, "on_each_pair's_order": {"agree": 1, "disagree": 0}, "mean_difference": -13.8, "mean_absolute_difference_as_percent_of_the_mean_size": 74.7, "mean_absolute_difference_in_changes_between_members_as_percent_of_their_mean_size": 16.0}, "HSE06 against r²SCAN+rVV10": {"on_each_member's_sign": {"agree": 2, "disagree": 0}, "on_each_pair's_order": {"agree": 1, "disagree": 0}, "mean_difference": 5.8, "mean_absolute_difference_as_percent_of_the_mean_size": 31.5, "mean_absolute_difference_in_changes_between_members_as_percent_of_their_mean_size": 4.9}}}, {"quantity": "the polar phase's gap, in eV", "methods_and_checks": ["DFT, from structures that the learned potential PET-MAD proposed. Each semilocal functional has its own relaxations, and any other method is a single point on those of r²SCAN+rVV10. The gap counts a defect's level. The nearest checks against measurements follow. The HSE06 gap, against a film of Hf0.5Zr0.5O2: 6% too high on 1 value (mark 10%). This met our marks."], "members": [{"member": "n = 0 (Zr32O64)", "r²SCAN+rVV10": 4.4, "r²SCAN": 4.4, "PBEsol": 3.87, "LDA": 3.9, "HSE06": 5.52, "G₀W₀@r²SCAN": 5.76}, {"member": "n = 1 (Zr30Al2O63)", "r²SCAN+rVV10": 4.07, "r²SCAN": 4.12, "PBEsol": 3.63, "LDA": 3.62, "HSE06": 5.2}, {"member": "n = 2 (Zr28Al4O62)", "note": "No value, as the polar phase relaxed to a structure nearer to the tetragonal phase."}], "agreement": {"margin": 0.03, "all methods": {"on_each_member's_sign": {"agree": 2, "disagree": 0}, "on_each_pair's_order": {"agree": 1, "disagree": 0}}, "r²SCAN against r²SCAN+rVV10": {"on_each_member's_sign": {"agree": 2, "disagree": 0}, "on_each_pair's_order": {"agree": 1, "disagree": 0}, "mean_difference": 0.025, "mean_absolute_difference_as_percent_of_the_mean_size": 0.6, "mean_absolute_difference_in_changes_between_members_as_percent_of_their_mean_size": 15.2}, "PBEsol against r²SCAN+rVV10": {"on_each_member's_sign": {"agree": 2, "disagree": 0}, "on_each_pair's_order": {"agree": 1, "disagree": 0}, "mean_difference": -0.485, "mean_absolute_difference_as_percent_of_the_mean_size": 11.5, "mean_absolute_difference_in_changes_between_members_as_percent_of_their_mean_size": 27.3}, "LDA against r²SCAN+rVV10": {"on_each_member's_sign": {"agree": 2, "disagree": 0}, "on_each_pair's_order": {"agree": 1, "disagree": 0}, "mean_difference": -0.475, "mean_absolute_difference_as_percent_of_the_mean_size": 11.2, "mean_absolute_difference_in_changes_between_members_as_percent_of_their_mean_size": 15.2}, "HSE06 against r²SCAN+rVV10": {"on_each_member's_sign": {"agree": 2, "disagree": 0}, "on_each_pair's_order": {"agree": 1, "disagree": 0}, "mean_difference": 1.12, "mean_absolute_difference_as_percent_of_the_mean_size": 26.6, "mean_absolute_difference_in_changes_between_members_as_percent_of_their_mean_size": 3.0}}}, {"quantity": "the barrier to uniform reversal across the cation planes, in meV per formula unit", "methods_and_checks": ["DFT, from structures that the learned potential PET-MAD proposed. Each semilocal functional has its own relaxations, and any other method is a single point on those of r²SCAN+rVV10. A barrier is its top over the starting state, so it leaves out the larger climb from any lower structure on the way. Barriers have no measured values. The nearest checks against measurements follow, for r²SCAN+rVV10. The steepest slope of a uniform reversal's energy against its polarisation, on the route where it's least, against the coercive fields along c of (111) HfO2 films with Ce, Y or Zr: 7.7 times as large on 5 values (mark 50%). This missed our marks. Films switch by nuclei and moving walls."], "members": [{"member": "n = 0 (Zr32O64)", "r²SCAN+rVV10": 129.1, "r²SCAN": 142.4, "PBEsol": 134.8, "LDA": 130.7, "HSE06": 163.8, "RPA@r²SCAN": 144.0}, {"member": "n = 1 (Zr30Al2O63)", "r²SCAN+rVV10": 120.3, "r²SCAN": 134.7, "PBEsol": 123.7, "LDA": 117.8, "HSE06": 154.6}, {"member": "n = 2 (Zr28Al4O62)", "note": "No value, as the polar phase relaxed to a structure nearer to the tetragonal phase."}], "agreement": {"margin": 2.0, "all methods": {"on_each_member's_sign": {"agree": 2, "disagree": 0}, "on_each_pair's_order": {"agree": 1, "disagree": 0}}, "r²SCAN against r²SCAN+rVV10": {"on_each_member's_sign": {"agree": 2, "disagree": 0}, "on_each_pair's_order": {"agree": 1, "disagree": 0}, "mean_difference": 13.9, "mean_absolute_difference_as_percent_of_the_mean_size": 11.1, "mean_absolute_difference_in_changes_between_members_as_percent_of_their_mean_size": 12.5}, "PBEsol against r²SCAN+rVV10": {"on_each_member's_sign": {"agree": 2, "disagree": 0}, "on_each_pair's_order": {"agree": 1, "disagree": 0}, "mean_difference": 4.55, "mean_absolute_difference_as_percent_of_the_mean_size": 3.6, "mean_absolute_difference_in_changes_between_members_as_percent_of_their_mean_size": 26.1}, "LDA against r²SCAN+rVV10": {"on_each_member's_sign": {"agree": 2, "disagree": 0}, "on_each_pair's_order": {"agree": 1, "disagree": 0}, "mean_difference": -0.45, "mean_absolute_difference_as_percent_of_the_mean_size": 1.6, "mean_absolute_difference_in_changes_between_members_as_percent_of_their_mean_size": 46.6}, "HSE06 against r²SCAN+rVV10": {"on_each_member's_sign": {"agree": 2, "disagree": 0}, "on_each_pair's_order": {"agree": 1, "disagree": 0}, "mean_difference": 34.5, "mean_absolute_difference_as_percent_of_the_mean_size": 27.7, "mean_absolute_difference_in_changes_between_members_as_percent_of_their_mean_size": 4.5}}}, {"quantity": "the barrier on the lowest free path found, in meV per formula unit", "methods_and_checks": ["DFT, from structures that the learned potential PET-MAD proposed. Each semilocal functional has its own relaxations, and any other method is a single point on those of r²SCAN+rVV10. A barrier is its top over the starting state, so it leaves out the larger climb from any lower structure on the way. On a free path the rows of atoms needn't reverse in step, so its barrier depends on the cell's size. The main method is r²SCAN+rVV10. The other methods have only the saddle that is highest in the main one. Barriers have no measured values. The nearest checks against measurements follow, for r²SCAN+rVV10. The steepest slope of a uniform reversal's energy against its polarisation, on the route where it's least, against the coercive fields along c of (111) HfO2 films with Ce, Y or Zr: 7.7 times as large on 5 values (mark 50%). This missed our marks. Films switch by nuclei and moving walls."], "members": [{"member": "n = 0 (Zr32O64)", "note": "Its rows are in step at its top.", "r²SCAN+rVV10": 42.2, "r²SCAN": 40.8, "PBEsol": 41.6, "LDA": 38.3, "HSE06": 40.9}, {"member": "n = 1 (Zr30Al2O63)", "note": "Not every route had a reversed state to search towards.", "r²SCAN+rVV10": 13.7, "r²SCAN": 12.1, "PBEsol": 16.6, "LDA": 18.0, "HSE06": 12.1}, {"member": "n = 2 (Zr28Al4O62)", "note": "No value, as the polar phase relaxed to a structure nearer to the tetragonal phase."}], "agreement": {"margin": 2.0, "all methods": {"on_each_member's_sign": {"agree": 2, "disagree": 0}, "on_each_pair's_order": {"agree": 1, "disagree": 0}}, "r²SCAN against r²SCAN+rVV10": {"on_each_member's_sign": {"agree": 2, "disagree": 0}, "on_each_pair's_order": {"agree": 1, "disagree": 0}, "mean_difference": -1.5, "mean_absolute_difference_as_percent_of_the_mean_size": 5.4, "mean_absolute_difference_in_changes_between_members_as_percent_of_their_mean_size": 0.7}, "PBEsol against r²SCAN+rVV10": {"on_each_member's_sign": {"agree": 2, "disagree": 0}, "on_each_pair's_order": {"agree": 1, "disagree": 0}, "mean_difference": 1.15, "mean_absolute_difference_as_percent_of_the_mean_size": 6.3, "mean_absolute_difference_in_changes_between_members_as_percent_of_their_mean_size": 12.3}, "LDA against r²SCAN+rVV10": {"on_each_member's_sign": {"agree": 2, "disagree": 0}, "on_each_pair's_order": {"agree": 1, "disagree": 0}, "mean_difference": 0.2, "mean_absolute_difference_as_percent_of_the_mean_size": 14.7, "mean_absolute_difference_in_changes_between_members_as_percent_of_their_mean_size": 28.8}, "HSE06 against r²SCAN+rVV10": {"on_each_member's_sign": {"agree": 2, "disagree": 0}, "on_each_pair's_order": {"agree": 1, "disagree": 0}, "mean_difference": -1.45, "mean_absolute_difference_as_percent_of_the_mean_size": 5.2, "mean_absolute_difference_in_changes_between_members_as_percent_of_their_mean_size": 1.1}}}, {"quantity": "the polarisation that reverses across the cation planes, in μC/cm²", "methods_and_checks": ["DFT, from structures that the learned potential PET-MAD proposed. Each semilocal functional has its own relaxations, and any other method is a single point on those of r²SCAN+rVV10. The nearest checks against measurements follow, for r²SCAN+rVV10. The polarisation by the tetragonal route, against spontaneous ones inferred from Y-doped HfO2 films: 12% off on 3 values (mark 20%). This met our marks. That polarisation, against √3 times the remanent one of (111) HfO2 films with Ce, Y or Zr: 2.1 times as large on 5 values (mark 20%); the changes are 46% off; 2 of 2 go the right way. This missed our marks. A remanent value counts only the part of a film that is polar and switches."], "members": [{"member": "n = 0 (Zr32O64)", "r²SCAN+rVV10": 66.5, "r²SCAN": 67.8, "PBEsol": 66.2, "LDA": 66.1}, {"member": "n = 1 (Zr30Al2O63)", "r²SCAN+rVV10": 74.3, "r²SCAN": 76.1, "PBEsol": 73.0, "LDA": 72.6}, {"member": "n = 2 (Zr28Al4O62)", "note": "No value, as the polar phase relaxed to a structure nearer to the tetragonal phase."}], "agreement": {"margin": 0.3, "all methods": {"on_each_member's_sign": {"agree": 2, "disagree": 0}, "on_each_pair's_order": {"agree": 1, "disagree": 0}}, "r²SCAN against r²SCAN+rVV10": {"on_each_member's_sign": {"agree": 2, "disagree": 0}, "on_each_pair's_order": {"agree": 1, "disagree": 0}, "mean_difference": 1.55, "mean_absolute_difference_as_percent_of_the_mean_size": 2.2, "mean_absolute_difference_in_changes_between_members_as_percent_of_their_mean_size": 6.4}, "PBEsol against r²SCAN+rVV10": {"on_each_member's_sign": {"agree": 2, "disagree": 0}, "on_each_pair's_order": {"agree": 1, "disagree": 0}, "mean_difference": -0.8, "mean_absolute_difference_as_percent_of_the_mean_size": 1.1, "mean_absolute_difference_in_changes_between_members_as_percent_of_their_mean_size": 12.8}, "LDA against r²SCAN+rVV10": {"on_each_member's_sign": {"agree": 2, "disagree": 0}, "on_each_pair's_order": {"agree": 1, "disagree": 0}, "mean_difference": -1.05, "mean_absolute_difference_as_percent_of_the_mean_size": 1.5, "mean_absolute_difference_in_changes_between_members_as_percent_of_their_mean_size": 16.7}}}]}